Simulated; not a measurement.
{"formula": "CuBeGaSe3", "space_group": "Cm", "property": "point defect", "of": {"defect": "Cu on Ga's site"}, "method": {"name": "HSE06 supercell at one k-point, with the atoms held where r²SCAN left them after a search in PBEsol, and corrected for its size", "program": "VASP 6.6.1, with our DFT code for the band gap and the permittivities, and pydefect 0.10.1 for the correction"}, "notes": ["Charges from 0 to −4 were calculated, in a supercell of 54 atoms whose images lie 11.5 Å apart. There, at one mean-value k-point, away from Γ, VASP relaxed 16 defect structures with PBEsol, and then, with r²SCAN, the best at each charge that the defect held. A relaxation stops, often at its first step in the second functional, once it is predicted to gain under 4 meV more in the first or 8 meV in the second, and that gain is counted. One that runs out of steps may have up to 50 meV left. The size correction (after Kumagai and Oba) uses a static permittivity of 9.7 to 10.3 by axis.", "VASP then ran HSE06 on four of the defect's structures and on the perfect cell, with the atoms held. Those are the states that were stable in r²SCAN or might become so, with any other spin that lay lowest in PBEsol but that neither of the two could hold, and the hybrid hasn't tested any other charge. The valence-band top is the perfect cell's highest level, moved by r²SCAN's step from its k-point to the true top, and the gap of 1.8 eV is HSE06's by our DFT code.", "Only the nearest neighbours are listed, so longer bonds may be left out.", "The remaining notes are on the crystal's structure and ground state.", "r²SCAN puts Cu's and Ag's filled d levels too high, so such a compound's gap is typically 0.6 to 1.1 eV too narrow, and can close."], "caution": "Some of these results are doubtful; see the notes after them.", "values": {"host_band_gap_eV": 1.79, "stable_charges": [0, -1, -2], "further_charges_may_be_stable": true, "transition_levels": [{"charges": "0/-1", "above_valence_band_eV": null, "below_conduction_band_eV": null}, {"charges": "-1/-2", "above_valence_band_eV": 0.82, "below_conduction_band_eV": 0.97}]}, "structure": {"cell": {"a": 12.736, "b": 3.841, "c": 5.482, "beta": 115.42}, "sites": [["Cu", "2a", 0, 0, 0], ["Be", "2a", 0.3395, 0, 0.3417], ["Ga", "2a", 0.6694, 0, 0.6829], ["Se", "2a", 0.1771, 0, 0.4139], ["Se", "2a", 0.4933, 0, 0.7338], ["Se", "2a", 0.8373, 0, 0.1153]], "relaxed_in": "r²SCAN", "starting_structure": "a calculated one, made by putting other elements into a structure from the Materials Project or the Crystallography Open Database and relaxing it with the learned potential PET-OMat"}, "ground_state": {"method": "r²SCAN", "program": "our DFT code", "energy_above_hull_meV_per_atom": 27, "magnetic_order": "none"}, "notes_on_the_results": {"notes": ["A carrier is widely spread in the hybrid. In so small a cell its exchange with itself and the size correction then make its level too deep, so that isn't settled. In our tests such acceptors came out 0.15 to 0.35 eV deeper than measured.", "As the Fermi level rises through the gap, the defect's charge goes from 0 to −1, then −2. (0/−1) isn't settled, and came out 0.04 eV above the valence-band top and 1.75 eV below the conduction-band bottom. (−1/−2) lies 0.82 eV above the valence-band top and 0.97 eV below the conduction-band bottom. No positive state was found to be stable in the gap.", "Counting from the valence-band top, the study from r²SCAN's energies, in the same gap, has (0/−1) not settled; (−1/−2) at 1.12 eV.", "At a charge of −2, it has 4 Se at 2.40 Å, where Ga had 4 Se at 2.38 to 2.45 Å. At a charge of −1, with one unpaired electron and 53% of the atoms' spin on two Cu and one Se, it has 4 Se at 2.37 to 2.42 Å, where Ga had 4 Se at 2.38 to 2.45 Å. At a charge of 0, it has 4 Se at 2.34 to 2.38 Å, where Ga had 4 Se at 2.38 to 2.45 Å.", "At a charge of 0 a carrier has a wide orbital, which in so small a cell gains up to 0.12 eV too much by exchange with itself, so it may be bound that much less.", "Where Cu has a partly filled d or f shell, its levels are less sure, since its structures and spins come from semilocal functionals, and a hybrid too can misplace such a shell. No run was made at a positive charge, since the search stops where PBEsol shows no level of the defect's own for more holes, so such a state isn't ruled out."], "on_the_method": {"known_error": "This sort of defect wasn't checked systematically, but donors' levels deeper than 0.1 eV were 0.3 eV from measured ones on average, and anion vacancies' 0.5 eV."}}, "run_times": {"this_property": ["Our DFT code, r²SCAN single point (6 atoms, 72 k-points): 5 s on 4 vCPUs (AMD EPYC 9R45).", "Our DFT code, HSE06 single point with band energies (6 atoms, 135 k-points, bands at 4 k-points): 91 s on 16 vCPUs (AMD EPYC).", "Our DFT code, r²SCAN single point with band energies (6 atoms, 144 k-points, bands at 4 k-points): 9 s on 4 vCPUs (AMD EPYC).", "Our DFT code, r²SCAN DFPT Γ-point phonons, permittivity and Born charges with their ground state (6 atoms, 192 k-points, 1,296-point k-mesh for the density and further k-points of its own for the field's response): 2.0 min on 16 vCPUs (AMD EPYC).", "pydefect, finite-size charge corrections, 24 runs: 1 to 3 s each on 4 vCPUs, summing to 52 s.", "Its runs, timed or not, include those on the perfect crystal, and the semilocal search for the defect's structures."]}}